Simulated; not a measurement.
{"formula": "Hf3TiN", "space_group": "Pm-3m", "property": "orbital make-up of the electronic states", "method": {"name": "r²SCAN, with Löwdin's projections of the states", "program": "our DFT code", "known_error": "In our tests on 61 crystals, our DFT code and VASP agreed within 0.05 eV on a centre and 1 point on a share nine times in ten, but another choice of orbitals often changes a share by 10 to 60% of itself, and typically moves a centre by 0.1 eV, or by 0.3 for an early metal's d and 0.7 for a metal's p."}, "notes": ["Our DFT code projects the states on free atoms' orbitals, made orthogonal by Löwdin's method, and our own script averages over energy, so counts and shares are approximate.", "A shell's centre is the mean energy of the middle 80% of its filled states, over all its element's atoms, and its marks are the means around their 10% and 90% points. Its count includes its share of the bonds, so a formally empty shell has one too.", "What a shell has below the lowest energy that is counted, as in the 2s bands of N, O and F, is left out, so its count can be short.", "Energies are from the Fermi level, and states are counted down to −12 eV. A shell may have gaps between its marks, so its centre is a mean and needn't be a level. Weight in a distant band can pull a mark far out, and the centre too.", "Densities of states are of both spins, and are converged to about 5%, except beside narrow peaks and in dips. Those at the Fermi level are averaged over about 0.1 eV, so beside a steep edge they take in its tail.", "The rest of the states lies in shells that aren't named, such as most elements' outer s, or in no orbital, as between the atoms. Most metals' empty p shells aren't projected on, so their neighbours' counts and shares take in part of that weight.", "These states are calculated without spin–orbit coupling, which would split Hf 5d.", "The remaining notes are on the crystal's structure and ground state.", "r²SCAN can give a metal moments that are too large, or that the real one lacks, and can choose the wrong order."], "structure": {"cell": {"a": 4.442}, "sites": [["Hf", "3c", 0, 0.5, 0.5], ["Ti", "1a", 0, 0, 0], ["N", "1b", 0.5, 0.5, 0.5]], "relaxed_in": "r²SCAN", "starting_structure": "a calculated one from the Alexandria database"}, "values": {"filled_shells": {"Hf 5d": {"electrons_per_atom": 2.9, "centre_eV": -1.84, "lower_mark_eV": -5.3, "upper_mark_eV": -0.4}, "Ti 3d": {"electrons_per_atom": 2.7, "centre_eV": -0.89, "lower_mark_eV": -2.2, "upper_mark_eV": -0.2}, "N 2p": {"electrons_per_atom": 4.1, "centre_eV": -5.06, "lower_mark_eV": -6.5, "upper_mark_eV": -3.0}}, "states_at_the_fermi_level_per_eV_per_atom": 0.56, "mean_states_per_eV_per_atom_in_ranges_from_the_fermi_level": {"−1.5 to 0 eV": 0.99, "−0.3 to 0 eV": 0.99, "0 to 0.3 eV": 0.5, "0 to 1.5 eV": 0.68}, "shares_at_the_fermi_level_percent": {"Hf 5d": 39, "Ti 3d": 35, "N 2p": 1, "the rest": 25}, "states_at_the_fermi_level_per_eV_per_atom_of_its_element": {"Hf 5d": 0.37, "Ti 3d": 0.98, "N 2p": 0.026}}, "ground_state": {"method": "r²SCAN", "program": "our DFT code", "energy_above_hull_meV_per_atom": 101, "magnetic_order": "antiferromagnetic"}, "notes_on_the_results": {"notes": ["Within 1.5 eV of the Fermi level the density of states, per eV and atom and averaged over about 0.1 eV, is highest (1.29) at −0.35 eV. It stays above half of that from −1.93 to −0.03 eV, which reaches beyond those 1.5 eV. Within 1.5 eV of the Fermi level it is lowest (0.45) at +0.85 eV."]}, "run_times": {"this_property": ["Our DFT code, r²SCAN single point with density of states (10 atoms, 7×7×7 k-mesh, 13×13×13 k-mesh for the density of states, spin-polarised): 24 s on 16 vCPUs (AMD EPYC)."]}}